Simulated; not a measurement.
{"formula": "BeSiN2", "space_group": "Pna2_1", "property": "self-trapping of a carrier as a small polaron", "of": {"carrier": "electron"}, "method": {"name": "r²SCAN supercell at one k-point, searched from several distortions in PBEsol, with the carrier's self-interaction avoided by taking its energy from an orbital of the distorted, neutral cell and its forces from a run with a twentieth of it, and corrected for the cell's size", "program": "VASP 6.6.1, with our DFT code for the permittivities, and pydefect 0.10.1 for the correction", "known_error": "In 34 cases in oxides and halides, of which only three were free holes, it agreed with measurement on whether a carrier traps itself."}, "notes": ["The remaining notes are on the crystal's structure and ground state.", "The gap in r²SCAN is typically 20 to 30% too narrow, by our tests."], "caution": "Some of these results are doubtful; see the notes after them.", "structure": {"cell": {"a": 4.971, "b": 5.741, "c": 4.673}, "sites": [["Be", "4a", 0.083, 0.1253, 0], ["Si", "4a", 0.0851, 0.6251, -0.0003], ["N", "4a", 0.0847, 0.1281, 0.3795], ["N", "4a", 0.0791, 0.6221, 0.374]], "relaxed_in": "r²SCAN", "starting_structure": "a measured one from the Crystallography Open Database"}, "values": {"trapping_energy_eV": null}, "ground_state": {"method": "r²SCAN", "program": "our DFT code", "energy_above_hull_meV_per_atom": 0, "magnetic_order": "none"}, "notes_on_the_results": {"notes": ["The supercell has 128 atoms, and its images lie 11.0 Å apart. In that cell, at one mean-value k-point, away from Γ, VASP relaxed three starting distortions with PBEsol, in which none bound the electron, and then the likeliest of them with r²SCAN. In r²SCAN, at that k-point, the undistorted cell's lowest empty orbital is 52% on Si, 32% on Be and 16% on N, counting only what lies within spheres about the atoms, which would miss much of it if it is s-like. The electron's level is the energy of the lowest empty orbital of the distorted, neutral cell.", "The numbers below aren't settled, and the electron may not be trapped at all, since it is spread over many atoms, and bound only by the correction for the cell's size.", "The electron traps itself, and gains 0.22 eV over a free one at the conduction-band bottom. Its level lies 2.22 eV below that edge, and the distortion costs 2.00 eV of that.", "20% of its orbital is on one N, with 25% in all on two Si and 24% in all on three more N nearby. The first N's 2 bonds to Si, of 1.74 Å, lengthen by 0.03 Å, and its 2 bonds to Be, of 1.77 Å, shorten by 0.08 Å. The N moves 0.20 Å relative to those neighbours. Another bond of 2.87 Å, between two Si, shortens by 0.35 Å.", "These energies already include pydefect's correction for the cell's small size, mostly for the ions' polarisation beyond it. It lowers the electron's energy by 0.24 eV and deepens its level by 0.47 eV, but those parts depend on the supercell, and only the totals belong to the crystal. The correction uses a high-frequency permittivity of 4.2 to 4.4 by axis, and a static permittivity of 8.0 to 9.1 by axis.", "Starting from a distortion around Be didn't leave the electron there in PBEsol.", "Hopping barrier: not settled, since hops are searched for in PBEsol, which doesn't hold the electron in this state."]}, "run_times": {"this_property": ["Our DFT code, r²SCAN single point (16 atoms, 72 k-points): 4 s on 4 vCPUs (AMD EPYC).", "Our DFT code, r²SCAN DFPT Γ-point phonons, permittivity and Born charges with their ground state (16 atoms, 72 k-points, further k-points of its own for the field's response): 11 s on 16 vCPUs (AMD EPYC).", "pydefect, finite-size charge corrections, 2 runs: 3 s each on 4 vCPUs (Intel Xeon)."]}}